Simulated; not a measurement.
{"formula": "ScPt", "space_group": "Pm-3m", "property": "relaxed structure and ground state", "method": {"name": "PBE", "program": "dft", "in_general": "The crystal is relaxed with density functional theory in a plane-wave PAW code, using PBE, a GGA functional, with spin. DFT starts from a learned potential's guess (PET-MAD or PET-OMat) where that lies near the starting structure, and from the starting structure too where the guess goes far. A few collinear magnetic orders are tried wherever a moment survives, and the relaxation keeps the starting symmetry unless such an order lowers it. All this is at 0 K, for perfectly ordered crystals, without zero-point energy, spin–orbit coupling, a Hubbard U or long-range dispersion forces."}, "structure": {"cell": {"a": 3.304}, "sites": [["Sc", "1a", 0, 0, 0], ["Pt", "1b", 0.5, 0.5, 0.5]], "relaxed_in": "PBE", "starting_structure": "a measured one from the Crystallography Open Database", "before_relaxation": {"space_group": "Pm-3m", "cell": {"a": 3.268}, "sites": [["Sc", "1a", 0, 0, 0], ["Pt", "1b", 0.5, 0.5, 0.5]]}}, "values": {"volume_Å3_per_atom": 18.03, "density_g_per_cm3": 11.06, "formation_energy_eV_per_atom": -1.218, "band_gap_eV": 0.0, "magnetic_order": "none"}, "measured": ["Measured at an unlisted temperature: a = 3.268 Å (Physical Review, Section A 137, 119, 1965; COD 1523662). The relaxed volume is 3.3% larger."], "notes_on_the_results": {"notes": ["Relaxed ScPt: space group Pm-3m, 2 atoms in the primitive cell, 18.03 Å³ per atom, 11.06 g/cm³", "Neighbours: Sc has 8 Pt at 2.86 Å and 6 Sc at 3.30 Å. Pt has 8 Sc at 2.86 Å and 6 Pt at 3.30 Å.", "Formation energy: −1.218 eV per atom, from hcp Sc (space group P6_3/mmc) and fcc Pt (space group Fm-3m).", "Magnetism: no moments. No lower state came from starting with parallel spins.", "Band gap (PBE): none, so it is a metal. The density of states at the Fermi level, averaged over about 0.1 eV, is 0.63 per eV per atom."]}, "run_times": {"this_calculation": ["PBE single point, 4 runs (2 atoms): from 4 s (256 k-points, spin-polarised) to 5 s (1,458 k-points, spin-polarised, light settings) on 4 vCPUs (Intel Xeon), summing to 17 s.", "PBE relaxation, 2 runs (2 atoms): 6 s (2,916 k-points, 5 steps) and 8 s (5,488 k-points, 4 steps) on 4 vCPUs (Intel Xeon).", "PBE single point with band energies (2 atoms, 1,372 k-points, bands at 204 k-points): 5 s on 4 vCPUs (Intel Xeon).", "Together these used 2.4 vCPU-minutes."]}}